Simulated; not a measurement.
{"formula": "Rh3CuAl4", "space_group": "Pmmm", "property": "optical response and colour of a metal", "method": {"name": "r²SCAN", "program": "dft", "known_error": "In our tests on 21 metals, its reflectance near 633 nm missed the measured one by 4 percentage points in the median, but by 19 to 28 in copper, TiN and AuAl₂, and in an earlier test by 38 in VN."}, "notes": ["The spectrum is that of independent particles, without local fields or spin–orbit coupling. The free electrons' damping isn't calculated, but taken as 0.1 eV. The transitions between bands are smeared by 0.1 eV, and their lifetimes, which would smooth peaks and dips, are left out.", "A reflectance is a flat surface's at normal incidence, and the colour is that of its mirror reflection in daylight. They and ε are means over polarisations. The film is free-standing and has that mean ε, and the sunlight is AM1.5G. The sphere is far smaller than the wavelength, and a value for a range is a mean over photon energy.", "The lowest plasmon is taken as the first energy at which ε₁ rises through zero with an ε₂ under 2, or under 5 if that zero is sharp. The strongest peak of energy loss can lie far higher. Over 8 eV ε₁ often grazes zero, so the plasmon can be many eV wide, and another zero could have counted. Its energy hasn't been tested against measurement."], "values": {"unscreened_plasma_energy_of_free_electrons_eV": 4.92, "least_unscreened_plasma_energy_over_polarisations_eV": 4.22, "polarisation_of_plasmon_and_onset": "along b", "lowest_plasmon_eV": 19.75, "interband_onset_eV": null, "reflectance_percent": {"450 nm": 42, "550 nm": 53, "633 nm": 60, "650 nm": 61}, "permittivity_at_633_nm": {"ε1": -7.6, "ε2": 15}, "interband_ε2": {"0.5 eV": 59, "0.75 eV": 36, "1 eV": 30, "1.25 eV": 25, "1.5 eV": 20, "2 eV": 14, "3 eV": 7.3, "5 eV": 6.7}, "plasmonic_quality_−ε1/ε2_at_633_nm": 0.5, "colour_CIELAB": {"L*": 78, "a*": 2, "b*": 12, "C*": 12}, "sunlight_absorbed_by_an_opaque_piece_percent": 40, "daylight_through_a_10_nm_film_percent": 36, "width_of_hyperbolic_range_eV": 0.0, "absorption_of_a_small_sphere_in_water_um2_per_um3": {"400 to 700 nm": 24, "700 to 1350 nm": 5.9}, "mean_interband_ε2_from_800_to_2500_nm": 32}, "structure": {"cell": {"a": 2.948, "b": 4.22, "c": 8.478}, "sites": [["Rh", "1a", 0, 0, 0], ["Rh", "2r", 0, 0.5, 0.2501], ["Cu", "1c", 0, 0, 0.5], ["Al", "1f", 0.5, 0.5, 0], ["Al", "1h", 0.5, 0.5, 0.5], ["Al", "2s", 0.5, 0, 0.2507]], "relaxed_in": "r²SCAN", "starting_structure": "a calculated one from the Alexandria database"}, "ground_state": {"method": "r²SCAN", "program": "dft", "energy_above_hull_meV_per_atom": 40, "magnetic_order": "none"}, "notes_on_the_results": {"notes": ["The free electrons' plasma energy is 4.92 eV (4.2 along a, 5.4 along b and 5.1 along c). The plasmon is given for light polarised along b, where the crystal conducts best. That polarisation's ε₁ first rises through zero at 3.15 eV, but with an ε₂ of 6.2 that is too damped to count as a plasmon. The lowest zero that is sharp, or has little loss, is the plasmon at 19.75 eV.", "Up to 8 eV, the mean ε₂ of the transitions between bands has local peaks of 10 at 3.9 eV and 8.6 at 6.2 eV. For light polarised along b, the ε₂ of the transitions between bands is already over 1 at 0.3 eV, the lowest energy that is looked at, so no onset is given. A clear window, in which it stays under 1 just above the plasmon, is looked for only where the plasmon lies under 5 eV.", "At 633 nm, by axis, ε is −2.9 + 12i along a, −9.4 + 16i along b and −11 + 17i along c. Depending on the polarisation, it reflects 51% along a, 64% along b and 66% along c, a contrast of 14 points by the unrounded values.", "Between 0.5 and 5 eV, a small sphere of it in water absorbs with its most prominent peak at 2.98 eV, where its cross-section for each volume is 35 μm² per μm³ and ε is −1.8 + 7.1i for the polarisation that absorbs most. By 5 eV that cross-section has risen further, to 49. The sphere's plasmon needs ε₁ near −3.5 and a small ε₂.", "From 2.17 eV to 3.14 eV, ε₁ is negative for one polarisation and positive for another, and that is the widest of several such stretches. But to count as hyperbolic it has to be larger in size than ε₂ in both, and no such range is 0.05 eV wide. Within that stretch it comes nearest at 2.75 eV, where ε is 2.9 + 9.3i along a, −2.4 + 9.3i along b and −2.2 + 6.9i along c."]}, "run_times": {"this_property": ["r²SCAN single point with independent-particle optics (8 atoms, 576 k-points, 288-point k-mesh for the optics, 91 bands, k·p interpolation between the k-points): 76 s on 4 vCPUs (AMD EPYC)."]}}